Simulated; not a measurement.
{"formula": "Mn2Pd2Au3", "space_group": "C2/m", "property": "magnetic moments under pressure", "method": {"name": "r²SCAN, from cells of slightly less and more volume with the shape and atoms relaxed, at 0 K", "program": "dft", "known_error": "In our tests of r²SCAN on three strongly magnetic metals, the net moment's fall with pressure was within 12% of the measured one in two of them, but three times too small in YFe₂, and in 29 crystals whose d ln m/d ln V was 1 or more, another meta-GGA found no magnetic order in half, and typically differed by a factor of two in the rest."}, "notes": ["The values leave out spin–orbit coupling.", "The remaining notes are on the crystal's structure and ground state.", "r²SCAN can give a metal moments that are too large, or that the real one lacks, and can choose the wrong order."], "caution": "The crystal's structure or ground state is in some doubt; see the notes after the results.", "values": {"log_moment_slope_with_log_volume": 0.32, "hydrostatic_bulk_modulus_GPa": 144}, "structure": {"cell": {"a": 8.919, "b": 3.922, "c": 6.495, "beta": 99.06}, "sites": [["Mn", "4i", 0.4216, 0, 0.2736], ["Pd", "4i", 0.2831, 0, 0.8563], ["Au", "2a", 0, 0, 0], ["Au", "4i", 0.1385, 0, 0.4264]], "relaxed_in": "r²SCAN", "starting_structure": "a calculated one from the Alexandria database"}, "ground_state": {"method": "r²SCAN", "program": "dft", "energy_above_hull_meV_per_atom": 26, "magnetic_order": "antiferromagnetic"}, "notes_on_the_results": {"notes": ["With 2% less and more volume (steps of 0.02 in ln V), and the shape and atoms relaxed, in the same magnetic order, the pressure changes by +3.04 and −2.73 GPa, which is a bulk modulus of 144 GPa. Each 1% of volume changes a by 0.29%, b by 0.35% and c by 0.37%, and the angles too.", "The integral of the spin density's size, which is 1.34 μB per atom, changes by −0.65% when squeezed and by +0.62% when stretched, so d ln m/d ln V is 0.32.", "The remaining notes are on the crystal's structure and ground state.", "The crystal's relaxation moved far from the starting structure."]}, "run_times": {"this_property": ["r²SCAN relaxation in a fixed cell, 11 runs (14 atoms, 455 k-points, spin-polarised): from 25 s (1 step) to 2.5 min (3 steps) on 16 vCPUs, summing to 15 min."]}}